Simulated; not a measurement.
{"step": "SiClI2* → SiClI* + I*", "face": "TiSi(210)", "about": "Part of a network of reactions for the thermal atomic layer deposition of TiSi on itself. The slab was cut from the crystal at rev-vdW-DF2's lattice (a = 6.520, b = 3.632, c = 4.994 Å), and is 8.2 Å thick, with its lowest 56% of atoms held and Si outermost. In rev-vdW-DF2 it had the lowest surface energy of 38 endings of 9 low-index faces that aren't polar, each in its smallest cell, at chemical potentials midway between those of the film's equilibria with its two neighbouring solids. In rev-vdW-DF2's tests of this slab with Cl, CO and an adatom, a finer k-mesh than the energies' moved an energy of adsorption by up to 0.005 eV (0.3%), a wider cell (where the site was the same) by 0.006 eV (0.4%), and more held layers by 0.03 eV (1.6%), where the percentages are of those energies' mean size.", "method": "Plane-wave PAW DFT in our DFT code. rev-vdW-DF2 made the structures and vibrations, from starts that learned potentials proposed, and r²SCAN+rVV10, optB88-vdW and RPBE are single points on those structures. optB88-vdW is close kin to rev-vdW-DF2, so their agreement shows little, and RPBE has no dispersion, so it binds large fragments too weakly. A star marks what is adsorbed. Each fragment is alone in its cell on a clean face, where a film that grows is crowded and rough. Energies are electronic, with no zero-point energy unless they say so. The slab is Ti32Si32, with its lowest 36 atoms held, in a cell of 0.97 nm² by 25 Å, with a dipole correction. Its k-mesh is 2×2 shifted for structures and 3×3 shifted for energies, which are extrapolated from a Gaussian smearing of 0.2 eV. Each energy had a search for lower electronic states. rev-vdW-DF2's also tested for a magnet, and the other methods have spin only where it found one. Wavenumbers are with the slab held still, so by the reduced mass the stretch of a bond to one of its atoms is too low, by up to about half where that atom is much the lighter. Reactants and products are each at their lowest found, and apart, from runs that aren't among those timed here. Atoms count as bonded within 1.22 times the sum of their covalent radii plus 0.1 Å, and hollows of different stacking aren't told apart.", "search": "The learned potential PET-MAD began 18 scans and 40 guesses with the bonds half made, and refined the lowest, which it also tried at 24 other places. Another learned potential climbed from 32 copies of the lowest tops. DFT tried 3 of the lowest paths, and a lower one may exist. Moves between sites and conformers are taken to be faster than the step. One calculator jumped between all these structures, which is the likely cause of any warning on its trajectory's energy.", "known_errors": ["Against 15 barriers of small molecules on Ru, Rh, Ir and NiAl, derived from measurements (three are those of functionals that match molecular beams, one of them RPBE), the mean absolute error was 0.41 eV (46% of the mean size) in rev-vdW-DF2, 0.50 (55%) in r²SCAN+rVV10, 0.35 (39%) in optB88-vdW and 0.16 (18%) in RPBE. On average rev-vdW-DF2 put the 7 from the gas 0.56 eV (77%) too low, the 5 splittings on the surface 0.29 eV (31%) too low and the 3 recombinations 0.28 eV (22%) too high. In rev-vdW-DF2, 29 differences between them of over 0.2 eV (0.87 on average) were 58% off, and 86% had the right sign. So rev-vdW-DF2 missed our pass mark (0.2 eV and 25%, with differences under 50% off and 85% right in sign). RPBE met it. Trends between faces are barely tested. No measured case had a halogen, a precursor or a large ligand, or was on Mo or a silicide.", "A random 162 steps were searched again on PET-MAD alone, about three times as hard and from another seed. In rev-vdW-DF2 its top was over 0.1 eV lower (about 14% of a typical barrier) in 24, and that much higher in 11. Only 10 of the lower ones were converged saddles that lead to the products, and those were at most 0.5 eV lower.", "As a test of the program alone, VASP made r²SCAN+rVV10 single points on the same structures for 1099 steps of smaller fragments without spin. Its barriers differed from our DFT code's by a mean 0.004 eV (0.6% of their mean size), and by at most 0.03."], "outcome": "On the lowest proposed path DFT found no saddle, and its start relaxed straight to the products. The top is no stationary point: DFT relaxed it with its reacting coordinates held where PET-MAD's path was highest, and with springs on any other bond within the adsorbate that was about to part.", "top_above_the_reactants_eV": {"rev-vdW-DF2": -0.09, "r²SCAN+rVV10": 0.04, "optB88-vdW": -0.1, "RPBE": 0.08, "range": "0.18 eV, of values near zero (0.14 eV without RPBE)"}, "reaction_energy_eV": {"rev-vdW-DF2": -0.17, "r²SCAN+rVV10": -0.09, "optB88-vdW": -0.12, "RPBE": 0.04, "range": "0.21 eV, 200% of their mean size (0.08 eV without RPBE)", "signs": "differ, but only by RPBE's"}, "rates": {"about": "By transition-state theory, at kT/h over the highest in free energy of the top and the two sides, with no tunnelling, diffusion or count of equivalent paths. Where two fragments meet, a constant is per site, and is to be multiplied by both coverages. The adsorbate's atoms vibrate harmonically on a rigid slab, with imaginary modes and those under 50 cm⁻¹ raised to that, which understates the entropy of what is loosely bound.", "°C": [200, 300, 400], "forward": {"rev-vdW-DF2_zero_point_change_to_the_top_eV": -0.02, "rev-vdW-DF2_prefactor_over_the_top_at_300_°C_per_s": "4.2e+12", "log10_rate_constant_per_s": {"rev-vdW-DF2": [13.0, 13.1, 13.1], "r²SCAN+rVV10": [12.3, 12.4, 12.5], "optB88-vdW": [13.0, 13.1, 13.1], "RPBE": [11.9, 12.1, 12.2], "range": [1.1, 1.0, 0.9], "range_without_RPBE": [0.7, 0.7, 0.6]}}, "backward": {"rev-vdW-DF2_zero_point_change_to_the_top_eV": -0.01, "rev-vdW-DF2_prefactor_over_the_top_at_300_°C_per_s": "3.4e+12", "log10_rate_constant_per_s": {"rev-vdW-DF2": [11.1, 11.5, 11.8], "r²SCAN+rVV10": [11.2, 11.5, 11.6], "optB88-vdW": [11.6, 11.9, 12.1], "RPBE": [12.2, 12.2, 12.3], "range": [1.1, 0.7, 0.7], "range_without_RPBE": [0.5, 0.4, 0.5]}}}, "in_rev-vdW-DF2": {"apart": {"SiClI2*": "Si to 1 Ti; I to 1 Ti (×2)", "SiClI*": "Cl to 1 Ti; Si to 1 Si and 2 Ti; I to 1 Ti", "I*": "I to 2 Ti"}, "along_the_path": {"top": {"eV_against_the_top_on_the_structures_mesh": 0.0, "parting_Si2–I4_Å": 3.0, "bonded": "Cl to 1 Ti; Si to 1 Si and 2 Ti; I to 1 Ti (×2)"}, "after": {"eV_against_the_top_on_the_structures_mesh": -0.09, "parting_Si2–I4_Å": 3.92, "bonded": "Cl to 1 Ti; Si to 1 Si and 2 Ti; I to 1 Ti (×2)"}}, "at_the_top": {"bonds_to_the_slab_Å": {"Cl1–Ti(s)": [2.55], "Si2–Ti(s)": [2.5, 3.17], "Si2–Si(s)": [2.84], "I3–Ti(s)": [2.79], "I4–Ti(s)": [2.8]}, "own_bonds_Å": {"Cl1–Si2": 2.27, "Si2–I3": 2.96, "Si2–I4": 3.0}, "bader_charge_e": -0.95, "bader_charges_e": {"Cl1": -0.69, "Si2": 0.58, "I3": -0.42, "I4": -0.42}, "work_function_eV": {"clean": 4.59, "with_it": 5.01}, "d_band_centre_of_the_bonded_atoms_when_clean_eV": 1.02, "largest_move_of_a_slab_atom_Å": 0.21, "wavenumbers_cm-1": "25i 28 37 40 53 99 102 108 126 156 204 334", "structure_Å": "Cl1 0.00 0.00 2.26; Si2 0.47 2.10 1.56; I3 -2.08 3.25 2.50; I4 3.25 2.66 2.53; Ti(s) 0.06 -0.48 -0.24; Ti(s) 0.68 2.62 -0.87; Si(s) 2.27 0.70 -0.13; Ti(s) -2.20 3.90 -0.20; Ti(s) 3.83 2.82 -0.21"}}, "notes": ["Another path has a saddle in rev-vdW-DF2, at +0.15 eV from this top.", "In rev-vdW-DF2, optB88-vdW the top lies below the reactants or the products, so the barrier is only the rise to the higher of those."], "run_times": ["a search for a fragment's poses with the learned potential PET-MAD (68 atoms): 394 s on 16 vCPUs (Intel Xeon).", "a search for a step's saddles with the learned potential PET-MAD (68 atoms): 417 s on 16 vCPUs (Intel Xeon).", "rev-vdW-DF2 search for a saddle and its ends in our DFT code, with the learned potential PET-MAD choosing the steps (68 atoms): 679 s on 16 vCPUs (AMD EPYC).", "rev-vdW-DF2 relaxation of a slab in our DFT code (64 atoms): 52 s on 16 vCPUs (Intel Xeon).", "rev-vdW-DF2 single point on a slab in our DFT code, with a search for lower electronic states, 3 runs (64 to 68 atoms): 60 to 543 s each on 16 vCPUs (AMD EPYC, Intel Xeon).", "r²SCAN+rVV10 single point on a slab in our DFT code, with a search for lower electronic states, 2 runs (64 to 68 atoms): 128 to 346 s each on 16 vCPUs (AMD EPYC, Intel Xeon).", "optB88-vdW single point on a slab in our DFT code, with a search for lower electronic states, 2 runs (64 to 68 atoms): 58 to 72 s each on 16 vCPUs (AMD EPYC, Intel Xeon).", "RPBE single point on a slab in our DFT code, with a search for lower electronic states, 2 runs (64 to 68 atoms): 23 to 32 s each on 16 vCPUs (AMD EPYC, Intel Xeon).", "searches for saddles and their ends with a learned potential, and not DFT (68 atoms): 16 s on one shared H100.", "rev-vdW-DF2 force constants of an adsorbate by finite differences in our DFT code (68 atoms): 511 s on 16 vCPUs (Intel Xeon)."]}